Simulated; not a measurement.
{"formula": "Ba3Sr3Ga4", "space_group": "Amm2", "property": "relaxed structure and formation energy", "method": {"name": "r²SCAN", "program": "dft", "known_error": "On alloys and other crystals with few anions or none in our tests, it missed measured formation enthalpies by 0.05 eV per atom and volumes by 1.5% on average. Its competing phases and elements may have used any of our builds. Put on one zero, their energies agreed within 0.13 meV per atom in nine of ten, but about one magnetic run in fifty ended in another state."}, "notes": ["A learned potential took the relaxation's first steps, and DFT finished it. No distortion of lower symmetry was looked for, except any that an order of spins or orbitals brings, so the crystal may be unstable against one.", "The hull is built from a list of measured and predicted phases of these elements, in the same method. Most of those were relaxed by a learned potential and then loosely by DFT, which in a few left the potential's cell as it was.", "The states at the Fermi level are averaged over about 0.1 eV.", "A label such as Ba1 counts that element's sites, in the structure's order.", "The formation energy is relative to bcc Ba, fcc Sr (ferromagnetic in r²SCAN, unlike the real metal; the moments lower that metal by about 8 meV per Sr atom) and α-Ga.", "Our list of phases has no other structure of this formula, so none was compared."], "caution": "Some of these results are doubtful; see the notes after them.", "values": {"formation_energy_eV_per_atom": -0.349, "energy_above_hull_meV_per_atom": 63, "cohesive_energy_eV_per_atom": 2.63, "band_gap_eV": 0.0, "states_at_fermi_level_per_eV_per_atom": 0.59, "unenhanced_sommerfeld_coefficient_mJ_per_K2_per_mol_of_atoms": 1.38, "density_g_per_cm3": 4.27, "volume_Å3_per_atom": 37.05, "magnetic_order": "ferrimagnetic", "kind_of_order_is_decided_in_this_method": true, "net_moment_μB_per_formula_unit": 0.18, "dimensions_of_bonding": 3, "is_polar": true, "nearest_neighbours_Å": {"Ga–Ga": 2.49, "Sr–Ga": 3.45, "Ba–Ga": 3.46}, "neighbours": {"Ba1": "6 Ga (4 at 3.51 and 2 at 3.84 Å), 4 Ba at 4.04 Å and 5 Sr (1 at 4.14, 2 at 4.46 and 2 at 4.55 Å)", "Ba2": "4 Ga (1 at 3.46, 2 at 3.49 and 1 at 3.57 Å), 6 Sr (2 at 4.04, 2 at 4.08 and 2 at 4.10 Å) and 2 Ba at 4.04 Å [cuboctahedron]", "Sr1": "6 Ga (4 at 3.50 and 2 at 3.69 Å), 5 Ba (4 at 4.04 and 1 at 4.14 Å) and 4 Sr (2 at 4.44 and 2 at 4.51 Å)", "Sr2": "6 Ga (2 at 3.45, 2 at 3.48 and 2 at 3.73 Å), 3 Sr (1 at 4.01, 1 at 4.44 and 1 at 4.51 Å) and 6 Ba at 4.08 to 4.55 Å", "Ga1 and Ga3": "1 Ga at 2.49 Å, 4 Sr at 3.45 to 3.73 Å and 4 Ba at 3.46 to 3.84 Å", "Ga2": "1 Ga at 2.49 Å, 6 Sr (4 at 3.48 and 2 at 3.69 Å) and 2 Ba at 3.49 Å"}, "lowest_mixture_of_other_formulas": [{"formula": "Sr8Ga7", "space_group": "P2_13", "share_of_atoms": 0.527, "formation_energy_eV_per_atom": -0.481, "structure_is_from": "the Materials Project"}, {"formula": "Ba8Ga7", "space_group": "P2_13", "share_of_atoms": 0.33, "formation_energy_eV_per_atom": -0.468, "structure_is_from": "the Materials Project"}, {"formula": "Ba13Sr2", "space_group": "P-1", "share_of_atoms": 0.143, "formation_energy_eV_per_atom": -0.022, "structure_is_from": "Alexandria"}], "energy_above_that_mixture_meV_per_atom": 63}, "structure": {"cell": {"a": 5.08, "b": 11.961, "c": 12.195}, "sites": [["Ba", "2a", 0, 0, 0], ["Ba", "4e", 0.5, 0.2483, 0.0854], ["Sr", "2a", 0, 0, 0.6602], ["Sr", "4d", 0, 0.1676, 0.3349], ["Ga", "2b", 0.5, 0, 0.2362], ["Ga", "2b", 0.5, 0, 0.4403], ["Ga", "4e", 0.5, 0.1039, 0.8294]], "relaxed_in": "r²SCAN", "before_relaxation": {"source": "a calculated one from the Alexandria database", "space_group": "Amm2", "cell": {"a": 5.082, "b": 12.003, "c": 12.231}, "sites": [["Ba", "2a", 0, 0, 0], ["Ba", "4e", 0.5, 0.2494, 0.0839], ["Sr", "2a", 0, 0, 0.661], ["Sr", "4d", 0, 0.1683, 0.3338], ["Ga", "2b", 0.5, 0, 0.2328], ["Ga", "2b", 0.5, 0, 0.4411], ["Ga", "4e", 0.5, 0.1077, 0.8289]]}}, "notes_on_the_results": {"notes": ["DFT often gives a metal weak moments that the real one lacks, so this one's may not be real."]}, "run_times": {"relaxation_and_ground_state": ["The learned potential PET-MAD, first guess at the structure, which DFT may not use (10 atoms): 12 s on 4 vCPUs (AMD EPYC).", "r²SCAN single point, 7 runs (10 atoms): from 14 s (80 k-points, light settings) to 79 s (80 k-points, spin-polarised, light settings) on 4 vCPUs (AMD EPYC), summing to 6.0 min.", "r²SCAN single point, 4 runs (20 atoms, spin-polarised, light settings): from 18 s to 35 s (both of those: 40 k-points) on 16 vCPUs (AMD EPYC), summing to 94 s.", "r²SCAN relaxation, 4 runs (10 atoms): from 17 s (120 k-points, 5 steps) to 56 s (120 k-points, spin-polarised, 5 steps) on 16 vCPUs (AMD EPYC), summing to 2.4 min.", "r²SCAN single point with band energies (10 atoms, 252 k-points, bands at 121 k-points, spin-polarised): 65 s on 16 vCPUs (AMD EPYC).", "Together these used 1.8 vCPU-hours."]}}